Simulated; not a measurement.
{"title": "CF₃I breaking its C–I bond, on bare Si(100), with buckled dimers (p(2×2))", "sort": "an etchant's dissociation", "process": "chemical etching, by neutral molecules or atoms in a vacuum, with no ions, light or solvent", "equation": "the surface + CF₃I(g) → CF₃ (on 1 Si) + I (on 1 Si)", "notation": "A star marks an atom that is bound to the rest of the solid, a dot a dangling bond, and (g) one molecule or atom in the gas.", "surface": "bare Si(100), with buckled dimers (p(2×2)).", "molecules": ["CF₃I, trifluoroiodomethane"], "series": [{"series": "A molecule breaks one of its bonds on a bare surface (the surface: bare Si(100), with buckled dimers (p(2×2)))", "what_changes": "the etchant", "here": "CF₃I"}, {"series": "A molecule breaks one of its bonds on a bare surface (the etchant: CF₃I)", "what_changes": "the surface and its site", "here": "bare Si(100), with buckled dimers (p(2×2))"}], "method": {"slab": "The slab was cut from the bulk crystal, with 7 atomic layers and an H-capped back. The lowest 2 layers and their H are held. For this record DFT relaxed all but the 32 held atoms of the slab's 72 (Si₅₆H₁₆), in a periodic cell of 10.87 by 10.87 Å at 90° (1.18 nm²) that is 25 Å high. The cell's sides and the held atoms' places were set beforehand, with our DFT code, another plane-wave PAW code.", "dft": "Plane-wave PAW DFT in VASP 6.6.1, with a cutoff of 500 eV, a 2×2 mesh of k-points shifted from Γ by 0.5 and 0.5 of a step, Gaussian smearing of 0.01 eV and a dipole correction. Each gas is one molecule in a box, at the same cutoff. The PAW datasets are VASP's C_GW_new, F_GW_new, H_GW, I and Si, whose projectors are applied in real space on slabs. Structures were converged on r²SCAN+rVV10's own forces, to 0.03 eV/Å unless a doubt says otherwise, by our optimiser, in which a learned potential only chooses the next point. Each energy is then a single point from a fresh start, with its total moment held at a whole number. Where a closed shell on a slab had orbitals that polarise easily, or a narrow gap, a start with opposed moments was tried too, and a triplet if that won, if the gap was narrow or, in r²SCAN+rVV10, if one atom had filled and empty levels close together. A molecule with a small gap was tried at other total moments. Other methods began from r²SCAN+rVV10's moments, and on a slab kept an open shell's total. The lowest state is given, and that search can miss a lower one. The values in HSE06-D3(BJ), rev-vdW-DF2 and RPBE are such single points on r²SCAN+rVV10's structures, and not those methods' own minima or saddles. RPBE has no dispersion term, so can put a state that dispersion binds, as it does a large adsorbed molecule, far too high. Short launches in RPBE start each run, seed its spins, and print the charges of r²SCAN+rVV10's orbitals, which they then hold still. Their energies and forces, of which VASP can warn, aren't used. HSE06's exact exchange is on VASP's coarser grid (PRECFOCK = Fast), which by an estimate puts about 1% of such cases off by 0.02 to 0.05 eV, or over 10% of a small value.", "search": "Paths were searched with the potential PET-MAD (PET-MAD-S 1.6, learned from r²SCAN without spin), with D3(BJ) added. From 8 choices of reacting atoms it relaxed 112 poses with the bonds half made, tried to climb from 19 of them to saddles, and drove the bonds from 10 other starts, and found 10 paths, repeats included. The choices were of these sorts: with only I drawn to Si; with I drawn to Si and C to Si. 2 of the lowest paths were then tried in DFT. The record gives one that runs downhill from the gas if there is one, and otherwise the lowest, preferring those without side reactions. Each saddle has a negative curvature in DFT, and was followed down on both sides. A lower path, or another reaction altogether, may exist. Any barrier between the gas and the path's start wasn't searched for in DFT. Beside those counts, a second search from 40 new starts, with another learned potential, offered DFT no further path. The lowest product was sought from poses of the whole gas, and then by 217 relaxations in another learned potential, with the fragments set down at random sites or as in like cases' products. DFT relaxed 4 of the forms that those searches gave. The times that are listed leave out those searches' runs on the potentials.", "zero_point_terms": "They are harmonic, from the vibrations of 9 atoms at and around the reacting bonds, with all the others held. DFT's are from central differences of 0.03 Å, which soften the turning of an X–H, so that a free H₂'s or HF's reads up to about 200i cm⁻¹. "}, "known_errors": ["This sort of step hasn't been checked against measurements. Where 17 saddles from the same search were set against experiments, mostly for small molecules on silicon and metals, r²SCAN+rVV10's energy from the gas was off by 0.38 eV on average (70% of their mean size), and too low in 16. These checks, and any counts of repeated searches, are from calculations in our DFT code, another code. The quickest 26 of 28 steps that were searched afresh in both codes had the same sort of outcome, though in one a search found only a part of the path. Their r²SCAN+rVV10 barriers and other energies differed by a mean 0.018 eV (under 2%), and by at most 0.05 eV but for two reaction energies (0.13 and 0.28 eV), whose searches probably found different products. The other 2 weren't compared.", "In a random 44 steps with a whole barrier, a harder search from another seed moved that by a mean 0.04 eV (3%), and lowered no highest saddle by over 0.05 eV, but in two it found only a barrier 0.3 or 0.5 eV (5 or 48%) higher. Of eight with a partial or stray path, it lowered one by 1.05 eV (75% of those barriers' mean). Of 11 with no barrier, it gave a saddle in one. ", "Energies are electronic ones, extrapolated to no smearing, with no zero-point, thermal or entropy terms and no spin–orbit coupling. They hold for this slab and coverage, and the slab's size wasn't varied for this case.", "The usual search tries only some starts, at nearby pairs of sites, so for a dissociation it can miss a much easier route, such as an attack from another side or by a farther atom."], "doubts": ["The p(2×2) buckling stands in for the real face's closely related c(4×2)."], "reacting_bonds": {"mechanism_searched": "One C–I bond parts. The halves were drawn towards open atoms of the surface, but are free to end anywhere, or to part further.", "site_and_mechanism": "with only I drawn to Si", "bonds_to_break": ["I77–C73"], "pairs_that_the_search_drew_together": ["Si49–I77"]}, "outcome": "One saddle was found on the path. The lowest product found with no other bond of the gas parted is another form of CF₃ (on 1 Si) + I (on 1 Si).", "values": [{"quantity": "barrier", "definition": "The energy of the saddle less that of intermediate 1.", "eV": {"r²SCAN+rVV10": 0.32, "HSE06-D3(BJ)": 0.37, "rev-vdW-DF2": 0.4, "RPBE": 0.44}, "agreement": "The slab's 3 methods with dispersion span 0.08 eV, or 25% of r²SCAN+rVV10's value.", "zero_point_term_to_add_eV": {"r²SCAN+rVV10": -0.02}}, {"quantity": "saddle's energy from the gas", "definition": "The energy of the saddle less that of the reactants apart. It's negative where the saddle lies below the gas's level.", "eV": {"r²SCAN+rVV10": -0.4, "HSE06-D3(BJ)": -0.34, "rev-vdW-DF2": -0.33, "RPBE": 0.24}, "agreement": "The slab's 3 methods with dispersion agree on the sign, and span 0.07 eV, or 18% of r²SCAN+rVV10's value. RPBE, without dispersion, has the opposite sign to r²SCAN+rVV10.", "zero_point_term_to_add_eV": {"r²SCAN+rVV10": -0.02}}, {"quantity": "reverse barrier", "definition": "The energy of the saddle less that of the path's end.", "eV": {"r²SCAN+rVV10": 3.02, "HSE06-D3(BJ)": 3.09, "rev-vdW-DF2": 2.65, "RPBE": 2.58}, "agreement": "The slab's 3 methods with dispersion span 0.44 eV, or 15% of r²SCAN+rVV10's value.", "zero_point_term_to_add_eV": {"r²SCAN+rVV10": -0.04}}, {"quantity": "adsorption energy", "definition": "The energy of intermediate 1 less that of the reactants apart. It's negative where the gas binds, before it reacts. Only places near the reacting sites were searched.", "eV": {"r²SCAN+rVV10": -0.72, "HSE06-D3(BJ)": -0.71, "rev-vdW-DF2": -0.73, "RPBE": -0.2}, "agreement": "The slab's 3 methods with dispersion agree on the sign, and span 0.02 eV, or 3% of r²SCAN+rVV10's value. RPBE, without dispersion, has the same sign as r²SCAN+rVV10.", "zero_point_term_to_add_eV": {"r²SCAN+rVV10": 0.01}}, {"quantity": "reaction energy", "definition": "The energy of the path's end less that of the reactants apart. It's negative where the step releases energy. The product is the minimum in which this path ends, and may not be the lowest.", "eV": {"r²SCAN+rVV10": -3.41, "HSE06-D3(BJ)": -3.43, "rev-vdW-DF2": -2.98, "RPBE": -2.34}, "agreement": "The slab's 3 methods with dispersion agree on the sign, and span 0.45 eV, or 13% of r²SCAN+rVV10's value. RPBE, without dispersion, has the same sign as r²SCAN+rVV10.", "zero_point_term_to_add_eV": {"r²SCAN+rVV10": 0.02}}, {"quantity": "reaction energy to the lowest product found", "definition": "The energy of the same bond's splitting, to the lowest product of a separate search over sites and conformers, which a learned potential proposed and DFT relaxed. No path to that product was calculated. This case's series take this value. In it C73 is bonded to F75, F76, F74 and Si52; I77 is bonded to Si49.", "eV": {"r²SCAN+rVV10": -3.58, "HSE06-D3(BJ)": -3.63, "rev-vdW-DF2": -3.33, "RPBE": -2.69}, "agreement": "The slab's 3 methods with dispersion agree on the sign, and span 0.30 eV, or 8% of r²SCAN+rVV10's value. RPBE, without dispersion, has the same sign as r²SCAN+rVV10."}], "rate_constants": {"about": "log₁₀ of rates in s⁻¹ over one saddle at one site, by harmonic transition-state theory. Each takes its method's energies, and r²SCAN+rVV10's quantum vibrations of the atoms that the zero-point terms cover, with those under 50 cm⁻¹ raised to that. The spread is that of the methods with dispersion. It isn't the whole error, since tunnelling, other paths, anharmonic motion and the other atoms' entropy are left out. None is given where a barrier is too low for the theory, or from a molecule that the method binds by under 3kT. They haven't been checked against measurements, and aren't rates of growth or etching.", "tables": [{"of": "From the gas over the saddle. It's for a free site and an ideal gas at 1 Torr, and holds while adsorbed molecules mostly desorb again. None is given where they would mostly fill the site.", "rates": [{"celsius": 600, "log10_per_second": {"r²SCAN+rVV10": 4.1, "HSE06-D3(BJ)": 3.8, "rev-vdW-DF2": 3.8, "RPBE": 0.5}, "spread_in_decades": 0.3}]}, {"of": "From intermediate 1 over the saddle. The molecule can desorb instead, so this doesn't rank gases by how readily they react.", "rates": [{"celsius": 25, "log10_per_second": {"r²SCAN+rVV10": 7.9, "HSE06-D3(BJ)": 6.9, "rev-vdW-DF2": 6.5, "RPBE": 5.8}, "spread_in_decades": 1.4}, {"celsius": 250, "log10_per_second": {"r²SCAN+rVV10": 10.1, "HSE06-D3(BJ)": 9.6, "rev-vdW-DF2": 9.3, "RPBE": 9.0}, "spread_in_decades": 0.8}, {"celsius": 600, "log10_per_second": {"r²SCAN+rVV10": 11.3, "HSE06-D3(BJ)": 11.0, "rev-vdW-DF2": 10.9, "RPBE": null}, "spread_in_decades": 0.4}]}, {"of": "Backwards from the path's end over the saddle. ", "rates": [{"celsius": 25, "log10_per_second": {"r²SCAN+rVV10": -37.2, "HSE06-D3(BJ)": -38.4, "rev-vdW-DF2": -31.0, "RPBE": -29.8}, "spread_in_decades": 7.4}, {"celsius": 250, "log10_per_second": {"r²SCAN+rVV10": -15.3, "HSE06-D3(BJ)": -16.0, "rev-vdW-DF2": -11.8, "RPBE": -11.1}, "spread_in_decades": 4.2}, {"celsius": 600, "log10_per_second": {"r²SCAN+rVV10": -3.7, "HSE06-D3(BJ)": -4.1, "rev-vdW-DF2": -1.6, "RPBE": -1.2}, "spread_in_decades": 2.5}]}]}, "notes": ["Where two minima follow each other on the path, the saddle between them wasn't located. They can differ in conformation or in bonding."], "states": {"about": "All of these are r²SCAN+rVV10's, unless a key names another method. An atom's number is its place in the cell, and a bonded neighbour is any atom within about 1.3 times the sum of the covalent radii, which at a saddle can be a mere contact. Energies count from the surface before the step, with any arriving gas far away. An imaginary wavenumber is from DFT's curvature along a direction that the optimiser's model gave, so its size is roughly a lower limit. An atom's moment is that within its Voronoi cell. A slab's gap and edges are those of the whole thin slab at its k-points, surface states and underside included, so they aren't the material's own. Those points omit Γ, so they can overstate even the slab's gap, and serve only to compare states. Where a molecule has no bound empty level, its LUMO is a state of its box. The dipole is the whole cell's, and is positive where its positive end is on top. Bader's charges are left out where their basins were doubtful, and on a slab with covalent bonds between like atoms, where their signs can mislead. Hirshfeld's are on another scale, and are usually several times smaller. ", "in_order": [{"state": "the surface before the step", "is": "a minimum", "bonded_neighbours_Å": {"Si49": "Si48 2.33, Si41 2.33, Si52 2.34"}, "hirshfeld_charges_e": {"Si49": 0.1}, "gap_eV": {"r²SCAN+rVV10": 0.44, "HSE06-D3(BJ)": 0.8}, "band_edges_from_the_vacuum_eV": {"r²SCAN+rVV10": {"highest_filled": -5.35, "lowest_empty": -4.91}, "HSE06-D3(BJ)": {"highest_filled": -5.51, "lowest_empty": -4.71}}, "dipole_e_Å": -0.23}, {"state": "the arriving gas", "is": "a molecule of CIF₃", "lengths_Å": {"I77–C73": 2.16}, "bonded_neighbours_Å": {"C73": "F75 1.33, F76 1.33, F74 1.33, I77 2.16", "I77": "C73 2.16"}, "hirshfeld_charges_e": {"C73": 0.25, "I77": 0.01}, "homo_lumo_gap_eV": {"r²SCAN+rVV10": 4.69, "HSE06-D3(BJ)": 5.58}}, {"state": "the path's start", "is": "a minimum", "energy_eV": -0.69, "lengths_Å": {"I77–C73": 2.24, "Si49–I77": 2.85}}, {"state": "intermediate 1", "is": "a minimum", "energy_eV": -0.72, "lengths_Å": {"I77–C73": 2.29, "Si49–I77": 2.66}, "bonded_neighbours_Å": {"Si49": "Si41 2.35, Si48 2.35, Si52 2.40, I77 2.66", "C73": "F75 1.33, F74 1.33, F76 1.33, I77 2.29", "I77": "C73 2.29, Si49 2.66, Si52 3.08"}, "hirshfeld_charges_e": {"Si49": 0.05, "C73": 0.23, "I77": 0.18}, "gap_eV": {"r²SCAN+rVV10": 0.57, "HSE06-D3(BJ)": 0.93}, "dipole_e_Å": -0.07, "other_bonds_since_the_reactants": "Si52–I77 formed"}, {"state": "the saddle", "is": "a saddle", "energy_eV": -0.4, "lengths_Å": {"I77–C73": 2.69, "Si49–I77": 2.55}, "bonded_neighbours_Å": {"Si49": "Si41 2.35, Si52 2.35, Si48 2.36, I77 2.55", "C73": "F75 1.33, F76 1.33, F74 1.34", "I77": "Si49 2.55"}, "hirshfeld_charges_e": {"Si49": 0.04, "C73": 0.22, "I77": 0.06}, "moments_muB": {"cell": 0.0, "C73": 0.45, "Si52": -0.41}, "gap_eV": {"r²SCAN+rVV10": 0.46, "HSE06-D3(BJ)": 0.82}, "dipole_e_Å": -0.22}, {"state": "the path's end", "is": "a minimum", "energy_eV": -3.41, "lengths_Å": {"I77–C73": 4.3, "Si49–I77": 2.47}, "bonded_neighbours_Å": {"Si49": "Si48 2.35, Si41 2.35, Si52 2.41, I77 2.47", "C73": "F75 1.35, F76 1.36, F74 1.36, Si50 1.95", "I77": "Si49 2.47"}, "hirshfeld_charges_e": {"Si49": 0.04, "C73": 0.17, "I77": -0.04}, "moments_muB": {"cell": 0.0, "Si52": -0.62, "Si53": 0.62}, "gap_eV": {"r²SCAN+rVV10": 0.62, "HSE06-D3(BJ)": 0.96}, "dipole_e_Å": -0.4, "other_bonds_since_the_reactants": "Si50–C73 formed"}]}, "structures": {"about": "Positions in Å of the reacting groups and the atoms that hold them, with the vacuum along +z. The minima and saddles are r²SCAN+rVV10's. The slab is periodic in its plane, so two bonded atoms may be printed a cell apart.", "the path's start": "Si41 4.19 6.78 13.81; Si48 1.42 3.92 13.59; Si49 3.32 4.76 14.68; Si50 5.90 7.71 15.18; Si52 4.99 3.13 15.27; C73 2.86 6.56 17.86; F74 2.71 7.63 17.09; F75 2.40 6.84 19.08; F76 4.15 6.25 17.95; I77 1.71 4.82 17.02", "the saddle": "Si41 4.23 6.81 13.74; Si48 1.37 3.94 13.77; Si49 3.27 4.92 14.75; Si50 5.86 7.73 15.21; Si52 4.90 3.23 14.94; C73 2.50 7.60 17.84; F74 2.62 8.34 16.73; F75 1.24 7.61 18.25; F76 3.29 8.08 18.78; I77 3.36 5.10 17.29", "the path's end": "Si41 4.13 6.74 13.74; Si48 1.39 3.94 13.73; Si49 3.16 4.93 14.90; Si50 5.99 7.62 14.89; Si52 4.89 3.26 14.91; C73 5.65 8.30 16.68; F74 4.60 9.16 16.69; F75 5.38 7.34 17.59; F76 6.72 8.99 17.15; I77 2.37 5.56 17.15"}, "run_times": ["search for the step's paths with the learned potential PET-MAD and D3(BJ) (77 atoms): 1,808 s on 16 vCPUs (AMD EPYC).", "starts for a second search with the learned potential PET-MAD and D3(BJ) (77 atoms): 245 s on 8 vCPUs (AMD EPYC).", "searches for saddles and their ends with a learned potential, and not DFT (77 atoms): 85 s on one shared H100.", "r²SCAN+rVV10 relaxation in VASP, with the learned potential PET-MAD choosing the steps, 9 runs (72 to 77 atoms): 384 to 1,498 s each on 32 vCPUs (AMD EPYC, Intel Xeon).", "r²SCAN+rVV10 single point in VASP, after a rough start in RPBE, 16 runs (72 to 77 atoms): 652 to 2,166 s each on 32 vCPUs (AMD EPYC, Intel Xeon).", "r²SCAN+rVV10 relaxation of a molecule in VASP, with the learned potential PET-MAD choosing the steps (5 atoms): 181 s on 8 vCPUs (AMD EPYC).", "r²SCAN+rVV10 single point of a molecule in VASP, after a rough start in RPBE (5 atoms): 87 s on 8 vCPUs (Intel Xeon).", "r²SCAN+rVV10 search for saddles and their ends in VASP, with the learned potential PET-MAD choosing the steps, 2 runs (77 atoms): 11,736 to 49,452 s each on 32 vCPUs (AMD EPYC).", "rev-vdW-DF2 single point in VASP, after a rough start in RPBE, 3 runs (72 to 77 atoms): 547 to 706 s each on 16 vCPUs (AMD EPYC, Intel Xeon).", "RPBE single point in VASP, after a rough start in RPBE, 3 runs (72 to 77 atoms): 345 to 737 s each on 16 vCPUs (AMD EPYC, Intel Xeon).", "HSE06-D3(BJ) single point in VASP, after a rough start in RPBE, 5 runs (72 to 77 atoms): 673 to 2,650 s each on 32 vCPUs (AMD EPYC, Intel Xeon).", "rev-vdW-DF2 single point of a molecule in VASP, after a rough start in RPBE (5 atoms): 42 s on 8 vCPUs (AMD EPYC).", "RPBE single point of a molecule in VASP, after a rough start in RPBE (5 atoms): 22 s on 8 vCPUs (AMD EPYC).", "HSE06-D3(BJ) single point of a molecule in VASP, after a rough start in RPBE (5 atoms): 36 s on 8 vCPUs (AMD EPYC).", "rev-vdW-DF2 single point in VASP, after a rough start in RPBE, 2 runs (77 atoms): 264 to 306 s each on 32 vCPUs (AMD EPYC).", "RPBE single point in VASP, after a rough start in RPBE, 2 runs (77 atoms): 253 to 375 s each on 32 vCPUs (AMD EPYC).", "r²SCAN+rVV10 force constants by finite differences in VASP, 4 runs (72 to 77 atoms): 2,091 to 12,246 s each on 32 vCPUs (AMD EPYC).", "r²SCAN+rVV10 force constants by finite differences in VASP (5 atoms): 777 s on 8 vCPUs (AMD EPYC)."]}